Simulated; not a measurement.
{"formula": "Zr2IrGe", "space_group": "P2_1/m", "property": "Bader charges", "method": {"name": "r²SCAN, with Bader's analysis of the density", "program": "our DFT code", "known_error": "In our tests on over 100 crystals, our DFT code's and VASP's mean charges of an element differed by 0.01 e in the median, and by about 0.3 e at most, in perchlorates, where our DFT code's match a calculation with all the electrons."}, "notes": ["A Bader charge is not an oxidation state: in a salt it's usually smaller, and in an alloy it also counts how the atoms share the space.", "Our own script averages the atoms' charges, and gives any maximum of the density on a bond between two like atoms of a non-metal or metalloid to those atoms.", "Electrons between the atoms, as in an electride, count as an atom's unless the density has a maximum there.", "The values leave out spin–orbit coupling."], "structure": {"cell": {"a": 5.447, "b": 3.982, "c": 7.605, "beta": 111.3}, "sites": [["Zr", "2e", 0.2047, 0.25, 0.4389], ["Zr", "2e", 0.2254, 0.25, 0.9136], ["Ir", "2e", 0.6627, 0.25, 0.2897], ["Ge", "2e", 0.6776, 0.25, 0.7934]], "relaxed_in": "r²SCAN", "starting_structure": "a calculated one from the Alexandria database"}, "values": {"mean_charges_e": {"Zr": 1.65, "Ir": -2.15, "Ge": -1.14}, "mean_basin_volumes_Å3": {"Zr": 14.3, "Ir": 26.1, "Ge": 22.1}}, "ground_state": {"method": "r²SCAN", "program": "our DFT code", "energy_above_hull_meV_per_atom": 23, "magnetic_order": "none"}, "run_times": {"this_property": ["Our DFT code, r²SCAN single point with Bader charges (8 atoms, 616 k-points): 13 s on 16 vCPUs (AMD EPYC)."]}}